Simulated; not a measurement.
{"formula": "ErVO4", "space_group": "I4_1/amd", "property": "relaxed structure and ground state", "method": {"name": "r²SCAN+D3", "program": "our DFT code", "in_general": "The crystal is relaxed with density functional theory in our DFT code, a plane-wave PAW code, using r²SCAN+D3, with spin. That is r²SCAN, a meta-GGA functional, with the D3(BJ) correction for dispersion forces. DFT starts from a learned potential's guess (PET-MAD or PET-OMat) where that lies near the starting structure, and from the starting structure too where the guess goes far. A few collinear magnetic orders are tried wherever a moment survives, and the relaxation keeps the starting symmetry unless such an order lowers it. All this is at 0 K, for perfectly ordered crystals, without zero-point energy, spin–orbit coupling or a Hubbard U. D3 adds an attraction between pairs of atoms, whose strength goes by their elements and their numbers of neighbours. It is used with Becke–Johnson damping and without its three-body term. D4 has one, but its pair terms differ too, since they depend on charges and have other fitted numbers. In the binding between layers, chains or molecules, that difference outweighed the triples in about half of 38 crystals that we compared. For some elements the pairs' strength can change abruptly with the number of neighbours, which put steps of up to 75 meV per atom in the energies of their measured crystals as we scaled the cells. Such steps turned up with Cr, Mn, Fe, Co, Ni, Ge, Mo, Tc, Ru, Pd, In, Sn, W, Re, Tl and Pb, though seldom with some of them.", "caveats": ["Holding 4f in the core leaves false steps in formation energy. Beyond La's own error against measurement, our sesquioxides in plain r²SCAN are bound too weakly by 0.4 eV for each Pr, 0.25 for Nd and 0.1 for Sm, and too strongly by up to 0.1 for Tb to Er and 0.2 for Tm.", "The steps are smaller in alloys. The energy above competing phases mostly cancels these steps. A frozen 4f shell overstates the lanthanides' contraction. In our r²SCAN tests against measured cells, insulators' volumes were typically 2% too large with Pr or Nd and 1 to 2% too small with Dy to Tm, against 0.5% too large with Y, La or Lu.", "Our PAW files hold the 4f electrons of Er in the core, as those of a trivalent ion, so its 4f moments and levels are left out unless a method treats that shell by name."]}, "notes": ["Er is calculated as trivalent, with its 4f electrons held in the core, so their moment and levels are left out. Its PAW file is pslibrary's, regenerated by Quantum ESPRESSO 7.5's atomic code with an added f projector that was set by agreement with VASP.", "Holding 4f in the core leaves false steps in formation energy. Beyond La's own error against measurement, our sesquioxides in plain r²SCAN are bound too weakly by 0.4 eV for each Pr, 0.25 for Nd and 0.1 for Sm, and too strongly by up to 0.1 for Tb to Er and 0.2 for Tm. Gd's and Lu's, with 4f in the valence, are 0.15 and 0.2 too weak on that scale. The steps are smaller in alloys. The energy above competing phases mostly cancels these steps. A frozen 4f shell overstates the lanthanides' contraction. In our r²SCAN tests against measured cells, insulators' volumes were typically 2% too large with Pr or Nd and 1 to 2% too small with Dy to Tm, against 0.5% too large with Y, La or Lu."], "values": {"volume_Å3_per_atom": 12.85, "density_g_per_cm3": 6.08, "formation_energy_eV_per_atom": -3.329, "band_gap_eV": 3.34, "least_direct_gap_eV": 3.34, "magnetic_order_without_4f_moments": "none"}, "structure": {"origin_choice": 2, "cell": {"a": 7.04, "c": 6.222}, "sites": [["Er", "4a", 0, 0.75, 0.125], ["V", "4b", 0, 0.25, 0.375], ["O", "16h", 0, 0.0643, 0.1995]], "relaxed_in": "r²SCAN+D3", "starting_structure": "a measured one from the Crystallography Open Database", "before_relaxation": {"space_group": "I4_1/amd", "origin_choice": 2, "cell": {"a": 7.098, "c": 6.272}, "sites": [["Er", "4a", 0, 0.75, 0.125], ["V", "4b", 0, 0.25, 0.375], ["O", "16h", 0, 0.063, 0.2]]}}, "measured": ["Measured at an unlisted temperature: a = 7.098 Å and c = 6.272 Å (Baglio and Sovers, Journal of Solid State Chemistry 3, 458, 1971; COD 1527109). The relaxed volume is 2.4% smaller. In the measured cell, the relaxed fractional coordinates put every atom within 0.01 Å of its measured place."], "notes_on_the_results": {"notes": ["Relaxed ErVO₄: space group I4_1/amd, 12 atoms in the primitive cell, 12.85 Å³ per atom, 6.08 g/cm³", "Neighbours: Er has 8 O (4 at 2.26 and 4 at 2.41 Å) [distorted ErO₈ triangular dodecahedron]. V has 4 O at 1.70 Å [VO₄ tetrahedron, angles 100 to 114°]. O has 1 V at 1.70 Å and 2 Er at 2.26 and 2.41 Å. The shortest Er–V distance is 3.11 Å, Er–Er 3.85 Å and V–V 3.85 Å.", "Formation energy: −3.329 eV per atom, from hcp Er (space group P6_3/mmc, with weak ferromagnetic 5d moments in r²SCAN+D3), bcc V (space group Im-3m) and O₂ molecules.", "Magnetism: no moments survive from a start with parallel spins. Er's 4f moment is left out, since its 4f electrons are held in the core.", "Band gap (r²SCAN+D3): 3.34 eV, direct, at Γ."]}, "run_times": {"this_calculation": ["The learned potential PET-OMat, first guess at the structure, which DFT may not use (12 atoms): 9 s on 4 vCPUs (AMD EPYC).", "Our DFT code, r²SCAN+D3 single point, 2 runs (12 atoms): 4 s (4×4×4 k-mesh, spin-polarised) and 5 s (256 k-points) on 4 vCPUs (AMD EPYC).", "Our DFT code, r²SCAN+D3 relaxation (12 atoms, 4×4×4 k-mesh, 6 steps): 6 s on 4 vCPUs (AMD EPYC).", "Our DFT code, r²SCAN+D3 single point with band energies, 3 runs (12 atoms, 4×4×4 k-mesh): from 4 s (bands at 9 k-points) to 5 s (bands at 60 k-points) on 4 vCPUs (AMD EPYC), summing to 13 s.", "s-dftd3, D3 dispersion energies at several volumes (12 atoms): 1 s on 4 vCPUs (AMD EPYC).", "Together these used 2.5 vCPU-minutes."]}}